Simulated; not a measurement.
{"formula": "KLiMnN2", "space_group": "C2/m", "property": "magnetic ground state among collinear orders", "method": {"name": "r²SCAN", "program": "dft", "known_error": "On metals of V to Ni other than oxides and halides in our tests, it told rightly whether a magnet has a net moment or is an antiferromagnet in 82 of 96, made strong magnets' net moments 14% too large on average, and gave moments to 13 of 22 that have no magnetic order. Its competing phases and elements may have used any of our builds. Put on one zero, their energies agreed within 0.13 meV per atom in nine of ten, but about one magnetic run in fifty ended in another state."}, "notes": ["The moments are spins alone, and a site's is that within a sphere whose radius is about 0.4 of its atom's shortest bond.", "A label such as N1 counts that element's sites, in the structure's order.", "Plain r²SCAN's moments in the antiferromagnetic metals that we tested were about right where the measured ones are large, but 1 to 2 μB too high where those are about 2 μB or less. Plain r²SCAN also gives moments, small or large, to many metals that have no magnetic order."], "caution": "Some of these results are doubtful; see the notes after them.", "structure": {"cell": {"a": 10.846, "b": 3.301, "c": 7.569, "beta": 100.84}, "sites": [["K", "4i", 0.1479, 0, 0.1401], ["Li", "4i", 0.1909, 0, 0.5495], ["Mn", "4i", 0.4461, 0, 0.3391], ["N", "4i", 0.1002, 0, 0.7644], ["N", "4i", 0.3858, 0, 0.5555]], "relaxed_in": "r²SCAN", "starting_structure": "a calculated one from the Alexandria database"}, "values": {"magnetic_order": "antiferromagnetic", "kind_of_order_is_decided_in_this_method": true, "net_moment_μB_per_formula_unit": 0.0, "site_moments_μB": {"Mn": [2.07, -2.07], "N1": [0.17, -0.17]}, "list_of_orders": [{"order": "the ground state's order (spins opposed in all of the Mn–Mn pairs at 2.50 Å, none at 3.30 Å, all at 5.47 Å and all at 5.54 Å)", "energy_meV_per_magnetic_atom": -200}, {"order": "spins opposed in all of the Mn–Mn pairs at 2.50 Å, none at 3.30 Å, none at 5.47 Å and all at 5.54 Å", "energy_meV_per_magnetic_atom": -200}, {"order": "spins opposed in all of the Mn–Mn pairs at 2.50 Å, none at 3.30 Å, all at 5.47 Å and none at 5.54 Å", "energy_meV_per_magnetic_atom": -199}, {"order": "spins opposed in none of the Mn–Mn pairs at 2.50 Å, none at 3.30 Å, none at 5.47 Å and all at 5.54 Å", "energy_meV_per_magnetic_atom": -3.2}, {"order": "parallel spins", "energy_meV_per_magnetic_atom": 0}]}, "ground_state": {"method": "r²SCAN", "program": "dft", "energy_above_hull_meV_per_atom": 34}, "notes_on_the_results": {"notes": ["By their coarse meshes of k-points, the list's energies can be several meV off.", "Spins are opposed in all of the Mn–Mn pairs at 2.50 Å and in none at 3.30 Å. The spins form alternating (001) layers, 2.4 to 5.0 Å apart.", "This is the lowest state found from 25 collinear starts. The list's distances and energies, per Mn, are from rougher runs with fewer k-points, on one structure close to the final one. With the two compared states relaxed and with the full k-points, this state lies 140 meV per Mn below parallel spins. The list leaves out further states, from +74 up.", "Without a U, r²SCAN may turn an insulating nitride with moments into a metal: in our tests HSE06 opened a gap of over 0.3 eV in 12 of 40 such metals."]}}